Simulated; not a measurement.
{"formula": "BaLa2VO5", "space_group": "Immm", "property": "effective masses", "method": {"name": "r²SCAN+U without spin–orbit coupling or phonons, as the bare bands' conductivity masses, averaged over each edge's carriers at 300 K", "program": "The DFT code and BoltzTraP2 26.3.1"}, "notes": ["A carrier's mass is the harmonic mean over directions.", "The distance to the next band is the least at one k-point, among the states within 0.1 eV of the edge.", "The masses are averaged over magnetic domains.", "The moments are held in their order, which a real crystal may have lost at 300 K. Another order, even of nearly the same energy, can halve or double a heavy mass.", "These masses can depend strongly on the U, and with the same U two codes differed by a quarter in one of our tests. Real carriers in such a crystal may hop as small polarons, which are left out.", "The remaining notes are on the crystal's structure and ground state.", "In our tests on oxides, the gap in r²SCAN with a U missed measured ones by 0.5 eV on average, and was about as often too wide as too narrow.", "r²SCAN+U can choose the wrong magnetic order, or give one to a crystal that really has none."], "caution": "Some of these results are doubtful; see the notes after them.", "values": {"electron_mass_mₑ": 1.2, "electron_masses_by_direction_mₑ": {"along c": 0.78, "along b": 1.1, "along a": 2.5}, "electron_density_of_states_mass_mₑ": 1.2, "effective_density_of_conduction_states_at_300_K_per_cm3": 3.4e+19, "distance_to_the_next_conduction_band_of_its_spin_eV": 0.68, "hole_mass_mₑ": 13, "hole_masses_by_direction_mₑ": {"along a": 6.6, "along c": 16, "along b": 39}, "hole_density_of_states_mass_mₑ": 12, "effective_density_of_valence_states_at_300_K_per_cm3": 1e+21, "distance_to_the_next_valence_band_of_its_spin_eV": 0.17}, "structure": {"cell": {"a": 3.982, "b": 6.013, "c": 11.776}, "sites": [["Ba", "2a", 0, 0, 0], ["La", "4j", 0.5, 0, 0.2957], ["V", "2c", 0.5, 0.5, 0], ["O", "2d", 0.5, 0, 0.5], ["O", "8l", 0, 0.2391, 0.3593]], "relaxed_in": "r²SCAN+U (U = 1 eV on V)", "starting_structure": "a calculated one from the Open Quantum Materials Database"}, "ground_state": {"method": "r²SCAN+U", "program": "dft", "energy_above_hull_meV_per_atom": 24, "magnetic_order": "antiferromagnetic"}, "notes_on_the_results": {"notes": ["The gap of these bands, 0.31 eV, is well under HSE06's, 0.99, but HSE06 can overstate the gaps of such compounds, so either may be the nearer.", "The real crystal may be a metal, without these band edges.", "The magnetic cell is twice as large as the crystal's primitive cell. That folds the bands, so the next band can be the same one, brought from another wavevector.", "The remaining notes are on the crystal's structure and ground state.", "The lowest calculated mixture of competing phases rests on the fitted energy of V, with which that metal's compounds are usually off by 0.1 eV for each of its atoms, and seldom by over 0.3. Alloys and other metal-rich compounds of V are left out in r²SCAN+U, and one of them might lower the mixture."], "on_the_method": {"known_error": "We have no test on magnets or on bands as narrow as its holes', whose masses depend strongly on the functional and the U, and whose real carriers often hop as small polarons."}}, "run_times": {"this_property": ["r²SCAN+U single point with band energies, 5 runs (18 atoms, 240 k-points, spin-polarised): from 33 s (bands at 63 k-points) to 1.7 min (bands at 301 k-points) on 16 vCPUs (AMD EPYC), summing to 6.3 min.", "BoltzTraP2, band interpolation and Boltzmann transport (18 atoms, 8 bands, 497 irreducible k-points): 5 s on 4 vCPUs (AMD EPYC).", "Together these used 1.7 vCPU-hours."]}}